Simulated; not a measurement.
{"step": "RuCl4* → RuCl3* + Cl*", "covered_by": "NH*, 8 in the cell, or 7.9 a nm²", "face": "Ru(0001)", "about": "Part of a network of reactions for the thermal atomic layer deposition of Ru on itself. The slab was cut from the crystal at rev-vdW-DF2's lattice (a = 2.711, c = 4.276 Å), and is 6.4 Å thick, with its lowest 50% of atoms held. In rev-vdW-DF2's tests of this slab with Cl, CO and an adatom, a finer k-mesh than the energies' moved an energy of adsorption by up to 0.01 eV (0.5%), a wider cell (where the site was the same) by 0.01 eV (0.6%), and more held layers by 0.07 eV (3.3%), where the percentages are of those energies' mean size.", "method": "Plane-wave PAW DFT in our DFT code. rev-vdW-DF2 made the structures and vibrations, from starts that learned potentials proposed, and r²SCAN+rVV10, optB88-vdW and RPBE are single points on those structures. optB88-vdW is close kin to rev-vdW-DF2, so their agreement shows little. RPBE has no dispersion, so it binds large fragments too weakly, to the slab and to each other. A star marks what is adsorbed. Energies are electronic, with no zero-point energy unless they say so. PET-MAD ran with D3 dispersion. The slab is Ru64, with its lowest 32 atoms held, in a cell of 1.02 nm² by 22.5 Å, with a dipole correction. Its k-mesh is 2×2 shifted for structures and 3×3 shifted for energies, which are extrapolated from a Gaussian smearing of 0.2 eV. Each energy had a search for lower electronic states. rev-vdW-DF2's also tested for a magnet, and the other methods have spin only where it found one. In a bond or a structure the slab's atoms are marked (s) and the layer's (l), and z is from the slab's highest atom under the layer alone. Atoms count as bonded within 1.22 times the sum of their covalent radii plus 0.1 Å, and hollows of different stacking aren't told apart. Wavenumbers are with the slab held still, so by the reduced mass the stretch of a bond to one of its atoms is too low, by up to about half where that atom is much the lighter. The layer is held still too, so the stretch of a heavy atom's bond to one of its light atoms can be several times too low. The layer's copies are spectators, and whatever the equation names is added to them. Every structure has that same count, which stay whole on the slab but are arranged anew, and its energy is taken against the layer alone, as its own search arranged it, which needn't be the lowest way. What is added can squeeze the spectators into the rest of a small cell, which can cost more than on a wide face at this coverage. Only a metal atom that is added, bare or in a complex, may bond to spectators, and not if one of its ligands is their like. Any other bond to one counts as another species, and so as another step. Whether such a layer would form, or last at a process's temperature, isn't tested here. Each reactant and product is at its lowest found, in a cell of its own with the whole layer. But RuCl4* was sought by landing the free molecule, so a lower form may lie behind a barrier. A path may pass through such a form, and the values still count from the given one.", "the_layer_alone_in_rev-vdW-DF2": {"copies_by_their_bonds": {"N to 3 Ru": 8}}, "search": "The learned potential PET-MAD began 18 scans and 40 guesses with the bonds half made, tried tops in 64 further arrangements of the spectators, and refined the lowest. DFT tried 2 of its lowest paths, and a lower one may exist. Moves between sites, of the spectators too, are taken to be faster than the step.", "known_errors": ["Against 15 barriers of small molecules on Ru, Rh, Ir and NiAl, derived from measurements (three are those of functionals that match molecular beams, one of them RPBE), the mean absolute error was 0.41 eV (46% of the mean size) in rev-vdW-DF2, 0.50 (55%) in r²SCAN+rVV10, 0.35 (39%) in optB88-vdW and 0.16 (18%) in RPBE. On average rev-vdW-DF2 put the 7 from the gas 0.56 eV (77%) too low, the 5 splittings on the surface 0.29 eV (31%) too low and the 3 recombinations 0.28 eV (22%) too high. In rev-vdW-DF2, 29 differences between them of over 0.2 eV (0.87 on average) were 58% off, and 86% had the right sign. So rev-vdW-DF2 missed our pass mark (0.2 eV and 25%, with differences under 50% off and 85% right in sign). RPBE met it. Trends between faces are barely tested. No measured case had a halogen, a precursor or a large ligand, or was on Mo or a silicide.", "In all 26 whole reactions that were checked against tabulated enthalpies (of metal halides, carbonyls and RuO₄), all four methods put the way from the gaseous precursor to the film too far uphill, by a mean 1.6 to 1.9 eV a molecule (47% to 57% of the mean size). Their spread doesn't show this error, and how it's shared among the steps is unknown.", "That check is of clean faces. Among spectators only two values were checked, water's binding among O on Ru and CO's barrier to burning among O on Rh (with 0.44 of a layer, against the measured 0.5), and the mean absolute error was 0.18 eV (20% of the mean size) in rev-vdW-DF2, 0.33 (37%) in r²SCAN+rVV10, 0.18 (21%) in optB88-vdW and 0.27 (30%) in RPBE. These are too few for a pass.", "A lower arrangement may exist. A fragment that is no step's reactant has seldom had such a start.", "Of 161 random states and tops on covered faces, a search twice as long from another seed found one lower by over 0.1 eV for 29 (18%), by 1.12 eV at most, and only a higher one for 25. It found one for 1 of the 2 that had none.", "In 14 random cases with no spin in the narrower cells, VASP's r²SCAN+rVV10 gave the saddles' heights over their two ends within 0.008 eV of this program's on average (1.0% of their mean size), and 0.04 eV at worst."], "outcome": "On the lowest proposed path DFT found no saddle, and its products relaxed straight back to the reactants. The path may rise further, so the barrier is a lower bound for it. The top is no stationary point: DFT relaxed it with its reacting coordinates held where PET-MAD's path was highest, and with springs on any other bond within the adsorbate that was about to part.", "top_above_the_reactants_eV": {"covered": {"rev-vdW-DF2": 0.28, "r²SCAN+rVV10": 0.2, "optB88-vdW": 0.28, "RPBE": 0.22, "range": "0.08 eV, 33% of their mean size (0.08 eV without RPBE)"}, "clean": {"rev-vdW-DF2": 0.25, "r²SCAN+rVV10": 0.3, "optB88-vdW": 0.27, "RPBE": 0.28}}, "top_above_the_free_molecule_eV": {"covered": {"rev-vdW-DF2": -4.48, "r²SCAN+rVV10": -5.22, "optB88-vdW": -4.39, "RPBE": -1.83, "range": "3.39 eV, 85% of their mean size (0.83 eV without RPBE)", "signs": "agree"}, "clean": {"rev-vdW-DF2": -5.91, "r²SCAN+rVV10": -6.44, "optB88-vdW": -5.77, "RPBE": -3.63}}, "entrance": "PET-MAD pressed the molecule through the layer onto the slab and lifted it off in several ways, and DFT relaxed only the highest point of the lowest one or two, with the height of its centre held and springs that keep its bonds from stretching far, which can raise it. A point whose layer then moved by over 0.8 Å is passed over, so the easiest way in may be lower. It lay 3.1 Å from the slab, and at -0.87 eV against the free molecule in rev-vdW-DF2. So no clear barrier over the gas was seen, but the potential may hide one further in. In rev-vdW-DF2 it takes 0.8 eV/Å to hold it there, so it's on a steep slope, and the top lies elsewhere.", "rates": {"about": "By transition-state theory, at kT/h over the highest in free energy of the top and the two sides, with no tunnelling, diffusion or count of equivalent paths. Where two fragments meet, a constant is per site, and is to be multiplied by both coverages. The adsorbate's atoms vibrate harmonically on a rigid slab, with imaginary modes and those under 50 cm⁻¹ raised to that, which understates the entropy of what is loosely bound. They leave out the layer's own vibrations and the entropy of its arrangements. The products apart have no energy here, so no rise to them is counted.", "°C": [200, 300, 400], "forward": {"rev-vdW-DF2_zero_point_change_to_the_top_eV": -0.02, "rev-vdW-DF2_prefactor_over_the_top_at_300_°C_per_s": "9.9e+12", "log10_rate_constant_per_s": {"rev-vdW-DF2": [10.2, 10.7, 11.1], "r²SCAN+rVV10": [11.1, 11.5, 11.7], "optB88-vdW": [10.2, 10.8, 11.1], "RPBE": [10.9, 11.3, 11.6], "range": [0.9, 0.8, 0.6], "range_without_RPBE": [0.9, 0.8, 0.6]}}, "from_the_gas": {"about": "Of an ideal gas that is trapped at every collision, and then either leaves or takes this step, on 15 sites a nm². It assumes a free way to where the path begins, which may be a ready hole in the layer, so the real chance may be orders of magnitude lower.", "collisions_per_site_and_s_at_10_Pa": [5200.0, 4700.0, 4300.0], "log10_chance_per_collision_if_the_way_in_is_free": {"rev-vdW-DF2": [0.0, 0.0, 0.0], "r²SCAN+rVV10": [0.0, 0.0, 0.0], "optB88-vdW": [0.0, 0.0, 0.0], "RPBE": [0.0, 0.0, 0.0], "range": [0.0, 0.0, 0.0], "range_without_RPBE": [0.0, 0.0, 0.0]}}}, "in_rev-vdW-DF2": {"apart": {"RuCl4*": "Ru to 3 Ru; Cl to 1 Ru (×2); Cl to 2 Ru"}, "along_the_path": {"before": {"eV_against_the_top_on_the_structures_mesh": -0.28, "parting_Ru1–Cl5_Å": 2.36, "bonded": "Ru to 3 Ru; Cl to 1 Ru (×2); Cl to 2 Ru"}, "top": {"eV_against_the_top_on_the_structures_mesh": 0.0, "parting_Ru1–Cl5_Å": 2.96, "bonded": "Ru to 3 Ru; Cl to 1 Ru (×2); Cl to 2 Ru"}}, "at_the_top": {"bonds_to_the_slab_Å": {"Ru1–Ru(s)": [2.39, 2.81, 2.84], "Cl2–Ru(s)": [2.45], "Cl3–Ru(s)": [2.45], "Cl5–Ru(s)": [2.47, 2.48]}, "own_bonds_Å": {"Ru1–Cl2": 2.38, "Ru1–Cl3": 2.38, "Ru1–Cl4": 2.46}, "bader_charge_e": -1.38, "bader_charges_e": {"Ru1": 0.6, "Cl2": -0.47, "Cl3": -0.47, "Cl4": -0.59, "Cl5": -0.45}, "work_function_eV": {"the_layer_alone": 3.14, "with_it": 4.7}, "moment_of_the_cell_μB": 0.98, "wavenumbers_cm-1": "14 54 78 84 102 113 139 153 173 202 205 215 238 252 266", "to_the_nearest_spectators_Å": ["Cl4–H(l) 2.32", "Cl4–H(l) 2.34", "Cl5–N(l) 3.05"], "structure_Å": "Ru1 0.00 0.00 2.02; Cl2 -1.57 1.76 2.27; Cl3 0.78 -2.23 2.25; Cl4 1.47 0.84 3.80; Cl5 -2.55 -1.50 2.07; Ru(s) -0.77 -0.48 -0.19; Ru(s) 0.53 1.84 -0.05; Ru(s) 1.88 -0.50 -0.05; Ru(s) -2.07 1.86 -0.13; Ru(s) 0.60 -2.77 -0.13; Ru(s) -2.12 -2.76 -0.02; Ru(s) -3.42 -0.50 -0.02; H(l) 1.87 2.47 2.21; H(l) 3.10 0.33 2.21; N(l) -4.76 0.40 1.14"}}, "notes": ["Each method takes the free molecule at its own lowest spin, with 0 unpaired electrons in rev-vdW-DF2, but 4 in r²SCAN+rVV10. On the surface they all began from rev-vdW-DF2's spin, so one that favours another may bind it too weakly, by up to several tenths of an eV."], "doubts": ["Some of these results are doubtful; see the notes after them."], "notes_on_the_results": {"doubts": ["On PET-MAD 47 of 112 starts of RuCl4* on the clean face broke up, so it may split as it lands. Its state is only the lowest that stayed whole.", "Another path has a saddle in rev-vdW-DF2, at +0.71 eV from this top."]}, "run_times": ["a search for a fragment's layers with the learned potential PET-MAD (104 atoms): 1,012 s on 16 vCPUs (AMD EPYC).", "anneals by molecular dynamics, and relaxations with a learned potential, and not DFT (80 atoms): 94 s on one shared H100.", "relaxations with a learned potential, and not DFT (80 atoms): 1 s on one shared H100.", "rev-vdW-DF2 relaxation of a slab in our DFT code, 4 runs (80 atoms): 38 to 83 s each on 16 vCPUs (AMD EPYC, Intel Xeon).", "rev-vdW-DF2 single point on a slab in our DFT code, with a search for lower electronic states, 3 runs (80 to 85 atoms): 19 to 1,101 s each on 16 vCPUs (AMD EPYC, Intel Xeon).", "a search for a fragment's poses with the learned potential PET-MAD (69 atoms): 851 s on 16 vCPUs (AMD EPYC).", "a search for a step's saddles with the learned potential PET-MAD, 2 runs (69 to 85 atoms): 601 to 719 s each on 16 vCPUs (AMD EPYC).", "a search for a fragment's poses among spectators with the learned potential PET-MAD (85 atoms): 567 s on 16 vCPUs (Intel Xeon).", "rev-vdW-DF2 search for a saddle and its ends in our DFT code, with the learned potential PET-MAD choosing the steps (85 atoms): 2,057 s on 16 vCPUs (AMD EPYC).", "r²SCAN+rVV10 single point on a slab in our DFT code, with a search for lower electronic states, 2 runs (80 to 85 atoms): 102 to 395 s each on 16 vCPUs (AMD EPYC).", "optB88-vdW single point on a slab in our DFT code, with a search for lower electronic states, 2 runs (80 to 85 atoms): 37 to 199 s each on 16 vCPUs (AMD EPYC).", "RPBE single point on a slab in our DFT code, with a search for lower electronic states, 2 runs (80 to 85 atoms): 26 to 503 s each on 16 vCPUs (AMD EPYC, Intel Xeon).", "rev-vdW-DF2 force constants of an adsorbate by finite differences in our DFT code (85 atoms): 902 s on 16 vCPUs (Intel Xeon)."]}